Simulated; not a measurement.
{"what": "the P 2p and O 1s XPS lines at a defect", "defect": "a dangling bond on Ge, backed by three O", "passivant": "P in place of the Ge", "place": "5.1 Å into the amorphous GeO₂ from interface 1, Ge(001) under nitrided GeO₂", "stack": "nitrided GeO₂ on Ge(001)", "model": "The clean cell has 193 atoms and is 11.4 × 11.4 Å in the plane. It repeats 17 Å of Ge and 11 Å of amorphous GeO₂, with no vacuum. In the plane the Ge has r²SCAN's lattice constant (a = 5.677 Å). The film is one small, fully bonded network of about 3.6 g/cm³, which stands in for the glass. It has five N atoms near interface 1 and three near interface 2, but its band edges and permittivity are taken as the pure oxide's. The channel's atoms with one, two and three bonds to O or N number 1, 7 and 0 at interface 1, and 4, 3 and 1 at interface 2. The cell is one of 48 networks that were annealed by switching bonds under a model of springs, with four H atoms on chosen sorts of site. The learned potential PET-MAD relaxed the lowest, and r²SCAN chose among eight for a low energy, a clean gap, a small field in the channel and a usual density. The cell was aged until 47 anneals and pushes with PET-MAD proposed nothing that r²SCAN put 0.01 eV lower. r²SCAN then relaxed its atoms and its period. A real interface has many local structures, and this is only one.", "method": "XPS binding energies by ΔSCF in VASP 6.6.1, with plane waves to 420 eV and PAW potentials, in the screened hybrid HSE06, the meta-GGA r²SCAN and the GGA PBEsol, each self-consistent. A binding energy is the total energy with one core electron taken from one atom, less the ground state's, with the atoms held. The valence electrons relax about the hole. The hole is spherical and has no spin, and the other core electrons are frozen, so there are no multiplets, spin–orbit splittings, satellites or widths. The structures were relaxed beforehand in our DFT code's HSE06. The runs have the one k-point (¼, ¼, ¼). The electron leaves the cell, and the hole's periodic images are removed by this study's own solution of Komsa and Pasquarello's model, with the layers' calculated optical permittivities. That leaves a lone hole at its nearest interface, with the thick layer on each side going on for ever, and with any layer of under 8.5 Å between them as it is. No layer has free carriers. The defect has the lowest form that a search found near its site, from starts that were built by rule or proposed by learned potentials. It's named as it was built, and its bonds show what it became. Only a few of the added and near atoms have a hole. Most near ones were picked for a bond to an added atom or for the largest change of their potential in our DFT code, so they aren't typical. Each charge has the spin that a search for lower electronic states found in our DFT code, and keeps it with the hole. Of the charges that stayed at the defect, those given are up to three that HSE06 has lowest as the Fermi level crosses the gap of Ge, with the one at its top, and the neutral one of a bare O vacancy. None under −4 was tried, and those over +4 only for some impurities and added protons. The defect's own images are removed by that model too, with static permittivities, and its cell is lined up with the clean stack at the far atoms. The PAW files are Ge_d_GW, H, N, O and P_GW. VASP's warning from BRMIX comes once, as a charged cell's run starts from neutral atoms' densities, and is harmless there. Where mixing didn't settle, a run went on by direct minimisation, and any error from FEXCP is that first try's.", "known_errors": "Against measurements, this study's HSE06 values (r²SCAN's at metals) were off on average by 0.32 eV (28.4%) in 55 shifts of atoms at interfaces or defects (with the right sign in 50 of the 51 of 0.3 eV or more), 0.33 eV (12.1%) in 16 shifts between layers (with the right sign in 16 of the 16 of 0.3 eV or more) and 0.42 eV (42% of a typical shift of 1 eV) in 38 lines counted from another element's or from a metal's Fermi level. Our marks are 25% with nine right signs in ten for each of the first two groups, and 0.5 eV for the third. By those, the first misses. Without GeO₂'s values, whose miss led us to change Ge's PAW file, the first group was 0.29 eV (26.6%) off, and the first misses. 49 more measured values have no calculated one. A measured peak's assignment to a bonding is itself often inferred, and some were measured on another shell, as Ga's and Ge's 3d. Of the shifts in the first two groups, O's 12 were 0.50 eV (32.1%) off. As a test of the frozen core, HSE06's shifts between gas molecules were set against all-electron ΔSCF in PySCF: P 2p was, on average over 2 shifts, 0.44 eV (8%) too large; O 1s was, on average over 15 shifts, 0.02 eV (1%) off. In r²SCAN, a cell of twice the area moved six shifts in three clean stacks by up to 0.04 eV (4% of a shift of 1 eV), and a 4 × 4 mesh of k-points by up to 0.01. A shift between two layers includes this model's interface dipole. Its error can only be judged from the band offsets, which have the functional's own error too. Over this study's defects the size checks average 0.02, 0.03 and 0.07 eV at charges 0, ±1 and ±2 (about 9, 3 and 6% of the initial-state changes), though far-reaching forms have none. At ±3 and ±4, where few have one, the correction for the defect's images averages 0.4 eV (25%). No higher charge has one, so those are the least sure. ", "notes": ["A hole and its periodic images can pull an empty level under the filled ones, and the lowest state then has electrons in that level, which sudden photoemission need not put there. Where that happened or was likely, or the run didn't settle, the value is instead that of the state which direct minimisation reaches from the ground state's orbitals, with no empty bands, of which VASP warns. That is so in PBEsol for O139 in the clean stack."], "conventions": "A shift is positive where the binding energy is higher, and counts from a layer's mean line in the clean stack: O 1s from that of the amorphous GeO₂. A mean line is that of the layer's regular inner atoms, with their mean initial state and the mean screening of up to three of them. A shift's initial-state part is that of the core's Kohn–Sham level in the ground state, and its final-state part is the rest, which comes from how the hole is screened. Each binding energy is calculated as a difference from the same line in a gas, and put on an absolute scale by the measured P 2p₃/₂ at 136.87 eV in PH₃ (as given in Perry, J. Am. Chem. Soc., 97, 4899, 1975, on an old scale that is probably about 0.2 eV low) and O 1s at 539.9 eV in H₂O (as given in Huang, J. Chem. Theory Comput., 20, 7990, 2024). A shift uses no measured value. The valence edge of Ge is its bulk's, at the layer's middle in the clean stack, in each functional's own bands, and a crystal's includes spin–orbit coupling. Its distance from this cell's last filled level is our DFT code's, with r²SCAN's for PBEsol. A measurement from the Fermi level is higher by that level's height over the edge. An IAO charge is an atom's charge in our DFT code's intrinsic atomic orbitals, in HSE06, without the hole. Atoms keep their numbers in the clean stack. A depth counts from the plane that divides two layers, which an interface's own atoms can lie on either side of. Both interfaces are Ge(001) under nitrided GeO₂. Added atoms follow the last. A change is an atom's binding energy with the defect, less its own in the clean stack. Places in Å count from the defect's centre, with z across the layers.", "mean_lines_of_the_clean_stack": [{"line": "O 1s", "layer": "amorphous GeO₂", "inner_atoms": 20, "of_which_a_hole_counts_in_the_mean": 3, "shift_eV": "the zero", "O 1s binding energy from the valence edge of Ge, eV": {"HSE06": 531.3, "r²SCAN": 531.48, "PBEsol": 531.67}, "standard_deviation_of_their_initial_state_shifts_in_PBEsol_eV": 0.16, "slope_of_the_layer's_initial_state_shifts_along_z_in_PBEsol_eV_per_nm": -0.04, "part of the line that is screening by the other layers, in the continuum model, eV": -0.21}], "the_same_atoms_in_the_clean_stack": [{"atom": "O143", "place": "3.4 Å into the amorphous GeO₂ from interface 1", "bonds_angstrom": {"Ge116": 1.732, "Ge109": 1.739}, "bond_angles_degrees": [130], "iao_charge": -0.83, "O 1s shift, eV": {"HSE06": -0.45, "r²SCAN": -0.42, "PBEsol": -0.38}, "parts_of_PBEsol's_shift_eV": {"initial_state": -0.25, "final_state": -0.13}}, {"atom": "O158", "place": "5.3 Å into the amorphous GeO₂ from interface 1", "bonds_angstrom": {"Ge121": 1.728, "Ge109": 1.757}, "bond_angles_degrees": [122], "iao_charge": -0.84, "O 1s shift, eV": {"HSE06": -0.24, "r²SCAN": -0.22, "PBEsol": -0.21}, "parts_of_PBEsol's_shift_eV": {"initial_state": -0.31, "final_state": 0.1}}], "with_the_defect": [{"charge": "0", "net_spin_moment_mu_B": 0, "Fermi levels at which our DFT code's HSE06 has it lowest of the charges that stayed at the defect, in eV over the valence edge of Ge where that layer comes nearest, in a gap of 0.67 eV": [0.0, 0.67], "place": "5.1 Å into the amorphous GeO₂ from interface 1", "new_bonds_angstrom": {"O143–P194": 1.6, "O155–P194": 1.64, "O158–P194": 1.64}, "atoms_with_a_hole": [{"atom": "P194", "which": "added", "place": "5.1 Å into the amorphous GeO₂ from interface 1", "bonds_angstrom": {"O143": 1.596, "O158": 1.637, "O155": 1.641}, "bond_angles_degrees": [98, 100, 101], "iao_charge": 1.29, "P 2p₃/₂ binding energy from the valence edge of Ge, eV": {"HSE06": 132.02, "r²SCAN": 132.1, "PBEsol": 132.1}}, {"atom": "O143", "which": "bonded to the added P", "place": "3.5 Å into the amorphous GeO₂ from interface 1", "bonds_angstrom": {"P194": 1.596, "Ge116": 1.753}, "bond_angles_degrees": [141], "iao_charge": -0.83, "O 1s shift, eV": {"HSE06": -0.05, "r²SCAN": 0.01, "PBEsol": 0.02}, "parts_of_PBEsol's_shift_eV": {"initial_state": 0.0, "final_state": 0.02}, "change_eV": {"HSE06": 0.4, "r²SCAN": 0.43, "PBEsol": 0.4}, "parts_of_PBEsol's_change_eV": {"initial_state": 0.25, "final_state": 0.15}}, {"atom": "O158", "which": "bonded to the added P", "place": "5.2 Å into the amorphous GeO₂ from interface 1", "bonds_angstrom": {"P194": 1.637, "Ge121": 1.75}, "bond_angles_degrees": [120], "iao_charge": -0.85, "O 1s shift, eV": {"HSE06": 0.01, "r²SCAN": 0.07, "PBEsol": 0.06}, "parts_of_PBEsol's_shift_eV": {"initial_state": -0.01, "final_state": 0.07}, "change_eV": {"HSE06": 0.25, "r²SCAN": 0.29, "PBEsol": 0.27}, "parts_of_PBEsol's_change_eV": {"initial_state": 0.3, "final_state": -0.03}}], "near_atoms_angstrom": {"P194": [0.0, 0.0, 0.0], "O143": [0.1, 0.23, -1.58], "O158": [0.93, -1.35, 0.09], "O155": [1.06, 1.12, 0.56], "Ge121": [0.24, -2.85, 0.64], "Ge136": [1.31, 1.35, 2.3], "O164": [-1.5, -2.66, 0.62], "Ge116": [1.25, 0.66, -2.83], "O144": [-0.3, 1.31, 3.03], "O192": [-1.81, 2.29, -1.58], "O188": [2.18, -0.08, 2.81], "O162": [2.87, 0.23, -2.32], "O142": [-3.09, -0.25, -2.13], "O147": [0.71, -3.04, 2.28], "Ge127": [-3.29, 1.41, -1.79], "O191": [-1.44, -2.08, -3.12], "N102": [0.97, 2.5, -3.04]}, "PBEsol's initial-state changes of the near atoms' lines, with no hole, eV": {"O143 1s": 0.25, "O158 1s": 0.3, "O155 1s": 0.25, "Ge121 2p": 0.16, "Ge136 2p": 0.17, "O164 1s": -0.02, "Ge116 2p": 0.16, "O144 1s": 0.03, "O192 1s": -0.04, "O188 1s": 0.02, "O162 1s": 0.04, "O142 1s": -0.04, "O147 1s": 0.04, "Ge127 2p": -0.03, "O191 1s": 0.05, "N102 1s": 0.03}}], "agreement_of_the_functionals_on_the_changes": {"margin": 0.1, "all methods": {"on_each_atom's_sign": {"agree": 2, "disagree": 0}, "on_each_pair's_order": {"agree": 1, "disagree": 0}}, "r²SCAN against HSE06": {"on_each_atom's_sign": {"agree": 2, "disagree": 0}, "on_each_pair's_order": {"agree": 1, "disagree": 0}, "mean_difference": 0.035, "mean_absolute_difference_as_percent_of_the_mean_size": 10.8, "mean_absolute_difference_in_changes_between_atoms_as_percent_of_their_mean_size": 6.7}, "PBEsol against HSE06": {"on_each_atom's_sign": {"agree": 2, "disagree": 0}, "on_each_pair's_order": {"agree": 1, "disagree": 0}, "mean_difference": 0.01, "mean_absolute_difference_as_percent_of_the_mean_size": 3.1, "mean_absolute_difference_in_changes_between_atoms_as_percent_of_their_mean_size": 13.3}}, "median minutes for one hole on 32 CPUs, with each functional starting from the last one's orbitals": {"PBEsol": 5.9, "r²SCAN": 7.6, "HSE06": 55.8}, "run_times": ["single points of the ground state in VASP, in PBEsol, then r²SCAN, then HSE06, 2 runs (192 to 193 atoms): 5,339 to 5,440 s each on 32 vCPUs (AMD EPYC).", "single points with a core hole in VASP, in PBEsol, then r²SCAN, then HSE06, 8 runs (192 to 193 atoms): 3,025 to 5,144 s each on 32 vCPUs (AMD EPYC, Intel Xeon).", "single points with a core hole and no empty bands in VASP, from PBEsol's ground state, in PBEsol (193 atoms): 503 s on 32 vCPUs (AMD EPYC)."]}